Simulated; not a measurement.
{"material": "amorphous SiO₂/largely crystalline HfO₂ with an oxide layer of 75% B and 25% Zr", "family": "dipole layers between amorphous silica and largely crystalline hafnia", "design": {"dopant": "B", "codopant": "Zr", "share": 25}, "added_cations_1e14_per_cm2": {"B": 5.44, "Zr": 1.81}, "method": "Learned potentials made this structure. NEP89 quenched the two films, and PET-MAD relaxed them, and then, with every mass set to 25 u, melted the middle of the stack at 5000 K, held it at 3200 K for 4.5 ps, cooled it to 1400 K in 9 ps and then to 100 K, and relaxed it. r²SCAN at 500 eV (PAW, Γ point, dipole correction) then relaxed it for up to 12 steps, towards 0.12 eV/Å. Atoms tagged 0 stayed where the potentials put them, and those tagged 2 moved as one body. The undoped stacks' and crystalline oxides' values were calculated beforehand in the DFT code, with the same PAW files. A threshold shift is the vacuum step of a blank, which is the same stack with a layer of HfO₂, less this stack's.", "check_against_measurements": "This method missed its check: for six elements, differences between mean shifts were 0.32 V off, where 0.25 was allowed and predicting no change gives 0.44. That supports a large change's direction, and not its size. The other quantities are unchecked. No measured shift was compared for B. No measured shift was compared for Zr.", "limits": "There is no silicon channel, gate metal or fixed charge, and the layer was put at the interface by hand. The potentials have no explicit long-range electrostatics. PET-MAD's energies favour large dipoles more than r²SCAN's do, so it probably exaggerates differences between layers. The slab's free faces can set its gap. The melt's height is fixed by an assumed volume for each oxide, which the added thickness mostly repeats.", "note": "This is one small glass. Its step scatters from glass to glass by 0.6 to 1.2 V, depending on the layer, so only the mean of many is a prediction. A state's shares are as the DFT code divides it among the atoms, and another division would give other shares.", "zero_of_the_shifts": "The blank only adds HfO₂ to HfO₂, which should shift nothing, yet its vacuum step lies 0.26 ± 0.05 V from that of the stack with no layer, for an unknown cause. So the zero of these shifts is unsure by about that much, and those from the blank were mostly more negative than the measured ones. This layer's mean shift is negative from the blank and positive from the stack with no layer, so the calculation doesn't show which way it moves a threshold.", "threshold_shift_of_all_cells_V": {"mean": -0.006, "standard_error": 0.083, "cells": 126, "mean_from_the_stack_with_no_layer": 0.252}, "r2SCAN": {"vacuum_step_hafnia_less_silica_eV": -3.679, "slab_gap_eV": 0.811, "highest_filled_state_shares": {"Si": 0.07, "O": 0.93, "Hf": 0.0, "Zr": 0.0, "B": 0.0}, "lowest_empty_state_shares": {"Si": 0.01, "O": 0.33, "Hf": 0.15, "Zr": 0.51, "B": 0.0}, "threshold_shift_V": 2.718, "largest_force_left_eV_per_angstrom": 0.061, "dopants": {"B": {"effective_coordination_number": 2.97, "oxygen_bond_angstrom": 1.37, "share_of_its_oxygens_on_Si": 0.53, "share_of_its_oxygens_on_Hf": 0.35}, "Zr": {"effective_coordination_number": 3.86, "oxygen_bond_angstrom": 1.997, "share_of_its_oxygens_on_Si": 0.62, "share_of_its_oxygens_on_Hf": 0.25}}, "Si_O_Si_bridges": 40, "oxygens_on_one_Si": 16, "O_O_bonds": 0}, "structure_from_the_learned_potentials": {"cell_angstrom": [10.5, 10.5, 29.0], "elements": "Si O Si O O Si Si O Si O O O O Si O Si O O O O Si O Si O O Si Si Si O O O O Si O O Si O O O Si O O O Si O Si O O O O O O O Si Si O O O O O O O Si Si Si O Si O O Si O O Hf Hf Hf Hf Hf O O O Hf Hf O Hf Hf O O O O O O Hf O O O O O O Hf Hf O Hf O O O O O O Hf O O O Hf O Hf O Hf Hf O O O O O Hf O Hf O O O O O Hf Hf O Hf Hf O O O O O O O O O Zr O O B O O O B Zr B B O O O B O O O O B", "tags": "111100101001000000000101111000010101001010100010101100110001111111110011222122222111221121121212111112121112121222121121221212121221122121112122111111111111111111111", "positions_angstrom": [[7.922, 5.185, 8.955], [3.023, 3.306, 11.77], [10.361, 0.073, 15.467], [9.162, 8.153, 12.332], [0.617, 8.298, 5.966], [5.634, 7.336, 8.646], [5.13, 6.992, 13.669], [6.863, 6.361, 9.096], [8.977, 8.649, 10.805], [8.092, 10.269, 8.042], [0.619, 5.64, 6.102], [5.188, 7.815, 10.154], [3.835, 1.949, 5.476], [0.667, 4.243, 6.932], [4.625, 6.351, 7.82], [8.202, 0.136, 6.448], [4.425, 3.103, 7.717], [7.179, 9.641, 5.636], [0.771, 4.534, 8.53], [8.822, 2.155, 8.676], [4.677, 1.736, 8.556], [8.054, 4.427, 10.373], [8.435, 2.931, 7.31], [1.816, 9.421, 10.508], [9.248, 5.438, 12.487], [2.17, 7.463, 13.777], [3.83, 1.918, 11.619], [1.352, 7.004, 6.562], [7.817, 1.752, 6.325], [5.42, 7.312, 5.474], [9.778, 3.491, 6.61], [9.646, 10.076, 10.337], [3.579, 0.453, 6.119], [7.802, 3.048, 12.486], [2.006, 3.444, 6.499], [2.679, 0.122, 14.108], [9.753, 10.49, 5.967], [1.272, 7.04, 8.195], [0.916, 7.064, 12.838], [5.799, 8.831, 6.04], [3.066, 0.891, 12.728], [2.869, 7.014, 6.013], [1.354, 0.62, 15.031], [7.788, 0.97, 9.091], [6.238, 1.427, 8.88], [0.658, 9.84, 6.464], [9.302, 5.908, 8.611], [2.009, 0.063, 5.909], [10.102, 7.879, 9.827], [0.725, 9.852, 8.073], [7.635, 0.977, 10.77], [5.407, 1.96, 12.061], [3.978, 0.544, 7.697], [3.627, 3.347, 6.321], [9.81, 6.854, 13.029], [7.181, 0.706, 13.427], [5.976, 8.555, 7.634], [4.214, 4.76, 5.722], [7.401, 4.099, 7.832], [3.587, 6.922, 13.178], [7.367, 8.509, 10.637], [3.897, 1.646, 10.008], [8.848, 4.03, 11.719], [0.368, 6.041, 9.137], [7.004, 1.68, 12.089], [2.38, 9.049, 13.934], [0.539, 9.365, 9.625], [10.277, 3.301, 11.565], [4.566, 9.791, 5.558], [4.319, 6.324, 6.218], [9.88, 0.174, 17.054], [0.973, 5.787, 10.611], [7.017, 4.429, 21.994], [9.604, 2.676, 23.092], [4.354, 9.678, 23.085], [2.636, 4.7, 17.563], [9.606, 9.676, 23.09], [8.457, 0.93, 23.518], [5.608, 6.177, 21.509], [2.886, 6.178, 21.705], [1.77, 4.429, 21.996], [5.281, 6.088, 19.353], [1.879, 2.65, 17.94], [0.285, 2.749, 19.346], [9.603, 6.175, 23.092], [5.648, 4.432, 23.469], [3.971, 0.258, 15.137], [1.467, 4.489, 19.726], [0.398, 7.931, 23.458], [4.244, 7.995, 19.738], [6.728, 4.327, 19.867], [1.77, 7.929, 21.989], [3.988, 6.385, 17.826], [8.456, 4.429, 23.52], [7.183, 0.648, 15.798], [0.397, 4.424, 23.466], [8.271, 8.248, 16.163], [1.546, 0.975, 19.802], [2.837, 7.964, 18.318], [2.879, 0.931, 18.073], [6.797, 0.957, 19.731], [7.019, 7.924, 21.99], [4.255, 4.235, 19.139], [2.883, 2.681, 21.709], [6.905, 9.659, 17.853], [5.466, 5.564, 14.412], [6.717, 6.024, 17.929], [0.359, 2.671, 21.51], [5.388, 2.611, 19.438], [8.138, 6.175, 21.698], [6.757, 7.902, 19.793], [5.604, 2.687, 21.509], [7.02, 0.929, 21.991], [2.883, 9.68, 21.697], [0.262, 9.783, 19.365], [5.646, 0.93, 23.457], [8.188, 0.997, 17.936], [5.527, 9.636, 19.402], [8.457, 7.922, 23.518], [9.258, 2.786, 17.86], [8.133, 2.681, 21.704], [3.207, 7.933, 23.516], [9.526, 8.198, 19.166], [4.354, 2.68, 23.095], [1.486, 8.005, 19.905], [1.768, 0.929, 21.991], [9.233, 6.048, 17.892], [3.207, 0.927, 23.516], [1.754, 9.722, 17.918], [0.356, 9.68, 21.505], [5.648, 7.929, 23.462], [7.942, 7.689, 18.02], [8.126, 4.43, 18.351], [3.206, 4.432, 23.526], [4.355, 6.179, 23.094], [0.159, 6.191, 19.399], [5.606, 9.675, 21.502], [9.244, 0.909, 14.619], [6.743, 2.747, 17.734], [3.807, 4.597, 15.932], [0.363, 6.174, 21.512], [1.526, 6.442, 17.983], [0.397, 0.924, 23.464], [8.13, 9.676, 21.708], [1.876, 6.651, 15.176], [5.512, 9.793, 15.887], [1.172, 4.616, 16.237], [5.887, 3.594, 15.707], [9.294, 8.046, 15.291], [9.489, 4.412, 19.791], [10.266, 8.997, 15.076], [9.476, 0.845, 19.498], [5.667, 2.798, 16.772], [1.381, 4.389, 11.931], [4.994, 4.634, 15.317], [6.203, 7.889, 11.087], [9.36, 6.884, 14.59], [1.367, 4.673, 13.893], [5.387, 8.186, 14.807], [7.885, 0.786, 14.583], [4.309, 9.546, 17.605], [4.596, 2.112, 17.283], [4.211, 0.887, 19.562], [6.064, 7.39, 12.379], [1.449, 5.289, 15.093]]}, "structure_after_r2SCAN": {"cell_angstrom": [10.5, 10.5, 29.0], "elements": "Si O Si O O Si Si O Si O O O O Si O Si O O O O Si O Si O O Si Si Si O O O O Si O O Si O O O Si O O O Si O Si O O O O O O O Si Si O O O O O O O Si Si Si O Si O O Si O O Hf Hf Hf Hf Hf O O O Hf Hf O Hf Hf O O O O O O Hf O O O O O O Hf Hf O Hf O O O O O O Hf O O O Hf O Hf O Hf Hf O O O O O Hf O Hf O O O O O Hf Hf O Hf Hf O O O O O O O O O Zr O O B O O O B Zr B B O O O B O O O O B", "tags": "111100101001000000000101111000010101001010100010101100110001111111110011222122222111221121121212111112121112121222121121221212121221122121112122111111111111111111111", "positions_angstrom": [[7.922, 5.192, 8.938], [3.23, 3.595, 11.672], [10.558, 0.442, 15.134], [9.035, 8.162, 12.123], [0.617, 8.298, 5.966], [5.634, 7.336, 8.646], [5.226, 7.523, 13.393], [6.863, 6.361, 9.096], [9.0, 8.754, 10.616], [8.092, 10.269, 8.042], [0.619, 5.64, 6.102], [5.194, 7.937, 10.091], [3.835, 1.949, 5.476], [0.667, 4.243, 6.932], [4.625, 6.351, 7.82], [8.202, 0.136, 6.448], [4.425, 3.103, 7.717], [7.179, 9.641, 5.636], [0.771, 4.534, 8.53], [8.822, 2.155, 8.676], [4.677, 1.736, 8.556], [8.116, 4.475, 10.386], [8.435, 2.931, 7.31], [1.893, 9.413, 10.538], [9.359, 5.515, 12.499], [2.281, 7.842, 13.468], [3.939, 2.162, 11.517], [1.352, 7.004, 6.562], [7.817, 1.752, 6.325], [5.42, 7.312, 5.474], [9.778, 3.491, 6.61], [9.744, 10.163, 10.304], [3.579, 0.453, 6.119], [7.908, 3.119, 12.524], [2.006, 3.444, 6.499], [2.82, 0.463, 13.929], [9.753, 10.49, 5.967], [1.272, 7.04, 8.195], [0.948, 7.462, 12.657], [5.799, 8.831, 6.04], [3.13, 1.155, 12.532], [2.869, 7.014, 6.013], [1.511, 1.043, 14.752], [7.788, 0.97, 9.091], [6.238, 1.427, 8.88], [0.658, 9.84, 6.464], [9.287, 5.926, 8.567], [2.009, 0.063, 5.909], [10.123, 7.935, 9.734], [0.725, 9.852, 8.073], [7.676, 1.032, 10.783], [5.498, 2.155, 12.01], [3.978, 0.544, 7.697], [3.627, 3.347, 6.321], [9.889, 7.016, 12.85], [7.193, 0.845, 13.454], [5.976, 8.555, 7.634], [4.214, 4.76, 5.722], [7.401, 4.099, 7.832], [3.71, 7.355, 12.856], [7.403, 8.757, 10.308], [3.905, 1.741, 9.98], [8.936, 4.115, 11.718], [0.339, 6.069, 9.093], [7.065, 1.809, 12.036], [2.562, 9.388, 13.853], [0.653, 9.406, 9.636], [10.34, 3.332, 11.575], [4.566, 9.791, 5.558], [4.319, 6.324, 6.218], [10.183, 0.571, 16.744], [0.889, 5.85, 10.606], [7.525, 5.123, 21.486], [10.112, 3.369, 22.584], [4.862, 10.372, 22.577], [3.073, 5.358, 17.183], [10.114, 10.369, 22.582], [8.965, 1.623, 23.01], [6.116, 6.87, 21.001], [3.394, 6.872, 21.197], [2.278, 5.122, 21.488], [5.779, 6.764, 18.854], [2.443, 3.274, 17.526], [0.786, 3.409, 18.834], [10.111, 6.868, 22.584], [6.156, 5.125, 22.961], [4.106, 0.786, 14.943], [1.98, 5.175, 19.242], [0.905, 8.624, 22.95], [4.735, 8.653, 19.263], [7.248, 5.022, 19.367], [2.278, 8.623, 21.481], [4.47, 7.036, 17.339], [8.964, 5.122, 23.012], [7.51, 1.444, 15.644], [0.905, 5.118, 22.958], [8.302, 8.889, 15.625], [2.05, 1.605, 19.306], [3.34, 8.638, 17.824], [3.412, 1.56, 17.529], [7.294, 1.7, 19.279], [7.527, 8.617, 21.482], [4.731, 4.921, 18.702], [3.391, 3.374, 21.2], [7.46, 10.33, 17.55], [5.721, 6.128, 14.061], [7.201, 6.721, 17.444], [0.867, 3.364, 21.002], [5.851, 3.304, 18.941], [8.646, 6.868, 21.19], [7.237, 8.535, 19.328], [6.112, 3.38, 21.001], [7.528, 1.622, 21.482], [3.391, 10.373, 21.189], [0.739, 10.473, 18.823], [6.154, 1.624, 22.949], [8.603, 1.689, 17.592], [5.992, 10.307, 18.933], [8.965, 8.615, 23.01], [9.738, 3.423, 17.388], [8.64, 3.374, 21.196], [3.715, 8.626, 23.008], [10.012, 8.848, 18.748], [4.862, 3.374, 22.587], [1.995, 8.716, 19.405], [2.276, 1.622, 21.483], [9.703, 6.787, 17.387], [3.715, 1.621, 23.008], [2.248, 10.382, 17.39], [0.864, 10.373, 20.997], [6.156, 8.623, 22.953], [8.392, 8.401, 17.579], [8.639, 5.13, 17.815], [3.714, 5.126, 23.018], [4.863, 6.873, 22.586], [0.624, 6.92, 18.887], [6.114, 10.368, 20.994], [9.45, 1.286, 14.284], [7.21, 3.501, 17.269], [4.157, 5.046, 15.553], [0.87, 6.868, 21.004], [2.005, 7.149, 17.511], [0.905, 1.617, 22.956], [8.638, 10.37, 21.2], [2.1, 6.998, 14.865], [5.856, 10.414, 15.347], [1.433, 5.083, 16.077], [6.282, 4.137, 15.183], [9.393, 8.49, 14.892], [10.007, 5.114, 19.246], [10.438, 9.376, 14.727], [10.002, 1.568, 19.084], [6.174, 3.383, 16.286], [1.446, 4.443, 11.814], [5.324, 5.137, 14.902], [6.27, 8.222, 10.882], [9.49, 7.218, 14.429], [1.433, 5.004, 13.71], [5.407, 8.742, 14.523], [8.108, 1.261, 14.422], [4.847, 10.174, 17.165], [5.138, 2.676, 16.837], [4.708, 1.545, 19.08], [6.228, 7.975, 12.226], [1.621, 5.679, 14.868]]}, "run_times": ["melt and quench of 2 cells with the learned potential PET-MAD, 64 runs (165 atoms): 2,003 to 8,393 s each on 4 vCPUs (AMD EPYC, Intel Xeon).", "r²SCAN relaxation, 128 runs (165 atoms): 113 to 844 s each on 16 vCPUs (AMD EPYC, Intel Xeon).", "HSE06 single point, 4 runs (165 atoms): 447 to 680 s each on 16 vCPUs (AMD EPYC, Intel Xeon)."]}